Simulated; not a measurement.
{"formula": "CsTl2AgCl4", "space_group": "Cmcm", "property": "refractive index and optical absorption", "method": {"name": "r²SCAN+rVV10 by independent particles, moved to HSE06's gap, without excitons, local fields, phonons or spin–orbit coupling", "program": "dft", "known_error": "In our tests on 54 crystals with direct gaps over 1.2 eV, it missed the refractive index measured below the gap by 3% on average, while Abbe numbers were about a quarter too high, and absorption near the edge was often only half the measured."}, "notes": ["If p, d or f levels of Tl form a band edge, spin–orbit coupling mixes them, which can brighten a weak or forbidden transition, though not one that parity forbids, and can shrink the spread between polarisations.", "The onsets share the error of HSE06's gap. In our tests on 80 compounds of Cu or Ag, HSE06 missed the measured gap by 0.35 eV on average, and was usually too narrow.", "In our tests on five halides of Tl or Pb, HSE06's gap with the coupling was 0.4 to 1.0 eV narrower than the measured one.", "Coordinates of k are in the reciprocal axes of the conventional cell.", "The remaining notes are on the crystal's structure and ground state.", "r²SCAN+rVV10 puts Cu's and Ag's filled d levels too high, so such a compound's gap is typically 1 to 2 eV too narrow, and can close."], "caution": "Some of these results are doubtful; see the notes after them.", "structure": {"cell": {"a": 4.392, "b": 15.262, "c": 15.427}, "sites": [["Cs", "4c", 0, 0.1063, 0.25], ["Tl", "8f", 0, 0.3672, 0.0507], ["Ag", "4c", 0, 0.8403, 0.25], ["Cl", "4a", 0, 0, 0], ["Cl", "4c", 0, 0.4314, 0.25], ["Cl", "8f", 0, 0.2723, 0.6252]], "relaxed_in": "r²SCAN+rVV10", "starting_structure": "a calculated one from the Alexandria database"}, "values": {"refractive_index_at_long_wavelengths": 1.91, "electronic_permittivity": 3.64, "refractive_index_at_589_nm": 1.97, "birefringence_at_long_wavelengths": 0.004, "birefringence_at_589_nm": 0.0, "abbe_number": 21, "onset_of_direct_absorption_at_1_per_μm_eV": 3.73, "onset_above_band_gap_eV": 0.05, "onset_of_direct_absorption_at_10_per_μm_eV": 4.34, "direct_absorption_at_589_nm_per_μm": 0, "efficiency_of_an_ideal_solar_cell_0.5_μm_thick_by_direct_absorption_percent": 0.4}, "ground_state": {"method": "r²SCAN+rVV10", "program": "dft", "energy_above_hull_meV_per_atom": 39, "magnetic_order": "none"}, "notes_on_the_results": {"notes": ["Every transition is moved up by 0.63 eV, which makes the least direct gap 3.72 eV, as in HSE06. The band gap in HSE06 is 3.69 eV, and without phonons nothing is absorbed between the two.", "The transition across r²SCAN+rVV10's least direct gap, at a point near k = (0, 0.5, 0), is weak: its Kane energy 2|p|²/m is 0.54 eV, as a mean over polarisations (0.00 along a, 0.00 along b and 1.6 along c). The first transition at that point whose mean Kane energy is 1 eV or more lies 2.13 eV higher.", "Some polarisation reaches 1 per μm at 3.72 eV, and at 4.34 eV all of them do, a spread of 0.63 eV. By axis, it is first reached at 4.24 eV along a, 4.34 eV along b and 3.72 eV along c.", "Up to 11 eV, the mean ε₂, smoothed by 0.1 eV, has a peak of 4.9 at 6.7 eV.", "Spin–orbit coupling, which is left out, narrows the least direct gap by 0.12 eV, and may move the onsets by as much."]}, "run_times": {"this_property": ["HSE06 single point with band energies (16 atoms, 12 k-points, bands at 5 k-points): 32 s on 16 vCPUs (Intel Xeon).", "r²SCAN+rVV10 single point with independent-particle optics (16 atoms, 48 k-points, 24-point k-mesh for the optics, 172 bands, k·p interpolation between the k-points): 2.4 min on 4 vCPUs (Intel Xeon).", "r²SCAN+rVV10 single point with independent-particle optics (16 atoms, 48 k-points, 1 k-point for the optics, 37 empty bands): 67 s on 4 vCPUs (Intel Xeon).", "Together these used 23 vCPU-minutes."]}}